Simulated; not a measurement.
{"formula": "CoRhSb2", "space_group": "Pmma", "property": "magnetic ground state among collinear orders", "method": {"name": "r²SCAN", "program": "dft", "known_error": "On metals of V to Ni other than oxides and halides in our tests, it told rightly whether a magnet has a net moment or is an antiferromagnet in 82 of 96, made strong magnets' net moments 14% too large on average, and gave moments to 13 of 22 that have no magnetic order. Its competing phases and elements may have used any of our builds. Put on one zero, their energies agreed within 0.13 meV per atom in nine of ten, but about one magnetic run in fifty ended in another state."}, "notes": ["The moments are spins alone, and a site's is that within a sphere whose radius is about 0.4 of its atom's shortest bond.", "The values with spin–orbit coupling rest on a further run, with no atom moved and the spins started along c. All the others leave it out.", "r²SCAN puts the magnetic metals Cr, Fe and Co too low in energy beside many of their compounds, so one that has been made can seem unstable, most of all where that element is among its competing phases.", "Plain r²SCAN's moments in the antiferromagnetic metals that we tested were about right where the measured ones are large, but 1 to 2 μB too high where those are about 2 μB or less. Plain r²SCAN also gives moments, small or large, to many metals that have no magnetic order."], "caution": "Some of these results are doubtful; see the notes after them.", "structure": {"cell": {"a": 5.419, "b": 3.924, "c": 6.809}, "sites": [["Co", "2a", 0, 0, 0], ["Rh", "2d", 0, 0.5, 0.5], ["Sb", "2e", 0.25, 0, 0.3227], ["Sb", "2f", 0.25, 0.5, 0.8426]], "relaxed_in": "r²SCAN", "starting_structure": "a calculated one from the Open Quantum Materials Database"}, "values": {"magnetic_order": "antiferromagnetic", "kind_of_order_is_decided_in_this_method": true, "net_moment_μB_per_formula_unit": 0.0, "site_moments_μB": {"Co": [0.96, -0.96]}, "with_spin_orbit": {"sizes_of_spin_moments_μB": {"Co": 0.95}}, "without_it_on_the_same_k_points": {"sizes_of_spin_moments_μB": {"Co": 0.94}}, "list_of_orders": [{"order": "the ground state's order (spins opposed in all of the Co–Co pairs at 2.71 Å, all at 3.90 Å and all at 6.79 Å)", "energy_meV_per_magnetic_atom": -15.9}, {"order": "spins opposed in all of the Co–Co pairs at 2.71 Å, none at 3.90 Å and none at 6.79 Å (0.4 μB on Co)", "energy_meV_per_magnetic_atom": -1.7}, {"order": "spins opposed in none of the Co–Co pairs at 2.71 Å, all at 3.90 Å and all at 6.79 Å (0.3 μB on Co)", "energy_meV_per_magnetic_atom": -1.0}, {"order": "no moments", "energy_meV_per_magnetic_atom": 0}]}, "ground_state": {"method": "r²SCAN", "program": "dft", "energy_above_hull_meV_per_atom": 126}, "notes_on_the_results": {"notes": ["By their coarse meshes of k-points, the list's energies can be several meV off.", "The crystal's relaxation began in space group Pmc2_1 with 8 atoms in the primitive cell, and ended within 0.03 Å of the higher symmetry of space group Pmma.", "Spins are opposed in all of the Co–Co pairs at 2.71 Å and in all at 3.92 Å.", "This is the lowest state found from 14 collinear starts. The list's distances and energies, per Co, are from rougher runs with fewer k-points, on the structure relaxed from parallel spins. With the two compared states relaxed and with the full k-points, this state lies 22 meV per Co below the state without moments."]}}